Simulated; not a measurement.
{"formula": "BaB2Se4", "space_group": "Cccm", "property": "point defect", "of": {"defect": "F on Se's site", "site": ["Se", "8l", 0.2495, 0.8894, 0]}, "method": {"name": "HSE06 supercell at one k-point, with the atoms held where r²SCAN+rVV10 left them after a search in PBEsol, and corrected for its size", "program": "VASP 6.6.1, with our DFT code for the band gap and the permittivities, and pydefect 0.10.1 for the correction"}, "notes": ["Charges from +1 to −1 were calculated, in a supercell of 56 atoms whose images lie 11.1 Å apart. There, at one mean-value k-point, away from Γ, VASP relaxed 14 defect structures with PBEsol, and then, with r²SCAN+rVV10, the best at each charge that the defect held. A relaxation stops, often at its first step in the second functional, once it is predicted to gain under 4 meV more in the first or 8 meV in the second, and that gain is counted. One that runs out of steps may have up to 50 meV left. The size correction (after Kumagai and Oba) uses a static permittivity of 7.5 to 9.9 by axis. Of two sites it is on the one that is lowest at a charge of +1, by 0.71 eV in PBEsol. Its other charges were started only there, and on another site its levels may differ.", "Only the nearest neighbours are listed, so longer bonds may be left out.", "The remaining notes are on the crystal's structure and ground state.", "The crystal lies 16 meV per atom above another structure of this formula, one built by analogy with a form of BaB₂S₄, in space group Cc.", "The gap in r²SCAN+rVV10 is typically 20 to 30% too narrow, by our tests."], "caution": "Some of these results are doubtful; see the notes after them.", "values": {"host_band_gap_eV": 2.54, "stable_charges": [1, 0], "transition_levels": [{"charges": "+1/0", "above_valence_band_eV": 2.09, "below_conduction_band_eV": 0.45}]}, "structure": {"cell": {"a": 5.542, "b": 11.079, "c": 11.089}, "sites": [["Ba", "4a", 0, 0, 0.25], ["B", "8l", 0.0002, 0.2517, 0], ["Se", "8k", 0.25, 0.25, 0.1393], ["Se", "8l", 0.2495, 0.8894, 0]], "relaxed_in": "r²SCAN+rVV10", "starting_structure": "a calculated one, made by putting other elements into a structure from the Materials Project or the Crystallography Open Database and relaxing it with the learned potential PET-OMat"}, "ground_state": {"method": "r²SCAN+rVV10", "program": "our DFT code", "energy_above_hull_meV_per_atom": 16, "magnetic_order": "none"}, "notes_on_the_results": {"notes": ["VASP then ran HSE06 on four of the defect's structures and on the perfect cell, with the atoms held. Those are the states that were stable in r²SCAN or might become so, and the hybrid hasn't tested any other charge. The valence-band top is the perfect cell's highest level, moved by r²SCAN's step from its k-point to the true top, and the gap of 2.5 eV is HSE06's by our DFT code.", "As the Fermi level rises through the gap, the defect's charge goes from +1 to 0. (+1/0) lies 2.09 eV above the valence-band top and 0.45 eV below the conduction-band bottom. No negative state was found to be stable in the gap (though the crossing (0/−1) lies only 0.16 eV inside the conduction band).", "Counting from the valence-band top, the study from r²SCAN+rVV10's energies, in the same gap, has (+1/0) at 1.93 eV; (0/−1) unsettled at 2.36 eV. That study's energy at a charge of 0 isn't plain r²SCAN's, whose self-interaction tends to spread a carrier. The trapped electron's energy is taken from its orbital, as calculated in the same structure without that carrier. Not all of that study's levels are settled.", "At a charge of +1, it has 1 B at 1.39 Å, where Se had 2 B at 2.08 Å (of which 1 B is now 3.02 Å away), and lies 0.6 Å off the site. At a charge of 0, with one unpaired electron and 66% of the atoms' spin on one B, it has 1 B at 1.39 Å, where Se had 2 B at 2.08 Å (of which 1 B is now 2.91 Å away), and lies 0.7 Å off the site.", "With self-interaction taken out, the study in r²SCAN traps an electron 0.61 eV from the conduction-band bottom, at a charge of 0. Methods can differ by half an eV or more on such a carrier, even on one structure.", "HSE06 often makes so wide a gap too narrow, by a few tenths of an eV or, in the widest, by over 2 eV, so levels may lie further from one edge or both than is given, and one just inside the true gap may be missed."], "on_the_method": {"known_error": "Twenty donors' levels were 0.13 eV from measured ones on average, but the eight deeper than 0.1 eV were 0.3 off and the worst 1.2."}}, "run_times": {"this_property": ["Our DFT code, r²SCAN single point, 2 runs (14 atoms): 9 s (24 k-points) and 20 s (144 k-points) on 4 vCPUs (AMD EPYC).", "Our DFT code, r²SCAN single point with band energies (14 atoms, 24 k-points, bands at 56 k-points): 12 s on 16 vCPUs (AMD EPYC).", "Our DFT code, r²SCAN single point with band energies, 2 runs (14 atoms): 12 s (81 k-points, bands at 4 k-points) and 13 s (24 k-points, bands at 8 k-points) on 4 vCPUs.", "Our DFT code, HSE06 single point with band energies (14 atoms, 24 k-points, bands at 1 k-point): 96 s on 16 vCPUs (Intel Xeon).", "Our DFT code, r²SCAN DFPT Γ-point phonons, permittivity and Born charges with their ground state (14 atoms, 48 k-points, further k-points of its own for the field's response): 2.6 min on 16 vCPUs (Intel Xeon).", "pydefect, finite-size charge corrections, 19 runs: 2 to 3 s each on 4 vCPUs (AMD EPYC), summing to 40 s.", "Its runs, timed or not, include those on the perfect crystal, and the semilocal search for the defect's structures."]}}